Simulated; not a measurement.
{"property": "capture of carriers at a defect's level", "host": "crystalline InGaZnO₄, with Ga and Zn ordered in rows", "formula": "InGaZnO4", "space_group": "P2/m", "defect": "a vacancy of Zn next to a vacancy of Zn", "symbol": "v_Zn–v_Zn", "level": "(-1/-2)", "method": "Every value is calculated by DFT, and not measured, in our plane-wave PAW DFT code. Each is under its method's name: the screened hybrid HSE06; DD-r²SCAN, which is r²SCAN with a share of 1/ε∞ = 0.247 of unscreened exact exchange; the middle-range hybrid HISS; or plain r²SCAN, whose gap is too narrow. The cell has 168 sites, on r²SCAN's lattice, with one mean-value k-point and smooth cutoffs centred on 510 eV (HSE06 and HISS) and 540 eV (DD-r²SCAN and r²SCAN). Each charge's start came from a search of many sites, shapes and spins in r²SCAN and HSE06, on an earlier build. HSE06 relaxed those starts. To find two states that a downhill path joins, one charge's structure is then given the other charge and relaxed. Each method relaxed both states at those spins, and followed each along the line through the minima, with closed shells kept unpolarised. Lower electronic states were searched for at both minima's structures, and not at the other points. The points take a looser SCF tolerance than the default, which moved a test's energy by under 0.2 meV. Where the carrier leaves its orbital on the defect, the difference of the two curves is extended as a straight line. Levels have Kumagai and Oba's correction (Phys. Rev. B 89, 195205), and count from that method's own band edges. The ions beyond the cell are added, as a second vibration that a point charge displaces, to the relaxation energies, Huang–Rhys factors, light, barriers and cross-sections. Cross-sections follow Alkauskas, Yan and Van de Walle (Phys. Rev. B 90, 075202), on each method's anharmonic curves. All take HSE06's electron–phonon coupling with the bands within 26 meV of the edge, uncorrected for the cell's charge, and a point charge's Sommerfeld factor at HSE06's harmonic mean mass. That analysis is by our own code. There is no spin–orbit coupling, dispersion term, vibrational entropy or narrowing of the gap by vibrations.", "lab_check": {"result": "This kind missed most of the marks that were set before it was compared with measurements. Only its levels passed. The figures are HSE06's, mostly for Si, Ge and GaN, and no gate oxide or silicon nitride was checked.", "levels": "Passed in HSE06 and DD-r²SCAN, and missed in the other two. 55 of 57 were found, and missed by 0.13 eV on average (10% of the gap), and by up to 0.67. DD-r²SCAN's missed by 0.13, HISS's by 0.18 and r²SCAN's by 0.28. Differences within a host missed by 0.14 eV, which is 90% of their mean size, though those over 0.2 eV had the right sign in 93% of pairs. The only three in oxides (Ga₂O₃ and ZnO) were all about 0.4 eV too shallow (34 to 71% of their depth). HSE06's gaps of GaN and AlN are 8% too narrow, and the other hybrids' 5 to 16% too wide. Oxides' gaps may be further off.", "relaxation_energies": "Missed. 20 were too large by 0.17 eV on average (53% of the measured mean), as an offset and not a factor, and the other hybrids' were larger still. In GaN about 0.07 eV of that comes from how the measured ones are defined. Changes within a host were good to 28%, and those over 0.1 eV had the right sign in 96% of pairs. Ten phonon energies were 37% too low, largely as they leave out the ions beyond the cell.", "light": "Missed. All 16 energies were too low, by 0.45 eV on average (17%; DD-r²SCAN's missed by 12% and HISS's by 11%) and by up to 1.3 in ZnO, though changes over 0.2 eV within a host all had the right sign. Ten widths in GaN were within 11% on average, but their order was unreliable.", "cross_sections": "Missed badly. 30 of 44 got a value. The 16 that release under three times their relaxation energy were off by a median factor of 10, and by up to 10⁵. The other 14 were off by a median factor of about 6,000, and by up to 10¹⁰ or more, nearly all too low, as were all 7 at attractive centres.", "barriers": "Missed. The cross-sections' own had a value for only 11, which missed by 0.02 eV on average, or as much as their size. Of the 16 classical barriers on the curves, 8 were under 0.1 eV, and the rest were 0.12 to 2.3 eV. So a high barrier or a small cross-section here doesn't show that the real capture is slow."}, "known_error": "A random sample, of 69 levels of 25 defects, was repeated in HSE06 in a cell about twice as large, at one k-point. In gaps over 2 eV the levels moved by 0.3% of the gap on average, the relaxation energies by 1.5% of their mean and the barriers by 5% of theirs. In narrower gaps those were 1.3%, 7% and 27%, the last mostly in a few cases. Cross-sections typically moved under twofold, but at worst by over 10⁵ (in Ge). By the later, fuller set of those repeats, about one in nine distances between the minima, and one in seven Huang–Rhys factors, moved by 10% or more. Searching 26 crossings in all coordinates changed their barriers by about 20% of their mean, and lowered 5 by over 0.1 eV. In a small cell, VASP's HSE06 repeated 172 sums of the two relaxation energies to 0.3% of their mean in the wider gaps, and to 0.5% in the narrower. In one more it ended in another electronic state, and was 55% higher. A barrier that rests on an extended curve is rough. Searching 61 defects again, with three times the random moves, found a lower state at 7 of their 183 stable charges (4%).", "definitions": "Q is the mass-weighted distance along the straight line from the higher charge's minimum (x = 0) to the lower's (x = 1). A charge's relaxation energy is its energy at the other's structure above its own minimum. Its phonon energy is from the cell's curvature along Q about that minimum, and its Huang–Rhys factor counts the phonons in its relaxation. A barrier on the curves is the least classical energy at which the two states meet, with the carrier at its band's edge. Tunnelling or a crossing off the line can make a real activation energy far lower, and a repulsive centre's field adds to it. Marcus's is (released − λ)²/4λ, for the mean relaxation energy λ, where the two are within twofold. A capture is inverted if it releases more than the final charge's relaxation energy. Light's energies are vertical ones, between the level and that band's edge. They're given where they lie in the gap and both charges keep the carrier on the defect, and don't show that it glows. A width is at half height, for a Gaussian. It takes one vibration along the line for all those in the cell, and so is narrower than they would give wherever soft and stiff ones both take part. A cross-section is for direct capture by many phonons alone, into one final structure, and is the coefficient over √(3kT/m), with the density-of-states mass. It leaves out capture through excited or hydrogen-like states, other vibrations, Auger capture and light, so a real one can be far larger. The carrier is taken to be in its band, though many oxides trap holes by themselves. A host's atom between the sites, with an empty site beside it, has sometimes just swung aside by about 1 Å, with its bonds whole. A small v is a vacancy.", "notes_with_values_in_HSE06_unless_they_name_another_method": ["Some of these results are doubtful; see the notes after them."], "band_gap_eV": {"HSE06": 3.02, "DD-r²SCAN": 4.08, "HISS": 4.04, "r²SCAN": 1.79}, "level_above_valence_band_eV": {"HSE06": 2.41, "DD-r²SCAN": 2.97, "HISS": 2.98, "r²SCAN": 1.31}, "distance_between_the_minima_u½Å": {"HSE06": 5.59, "DD-r²SCAN": 5.57, "HISS": 5.87, "r²SCAN": 5.13}, "longest_move_of_an_atom_Å": {"HSE06": 0.64, "DD-r²SCAN": 0.64, "HISS": 0.69, "r²SCAN": 0.54}, "part_of_each_relaxation_energy_from_ions_beyond_the_cell_eV": 0.26, "states": [{"charge": -1, "net_spin_μB": 1, "structure_in_HSE06": "One O lies between the sites, with 1 O at 1.29 Å and 1 In at 2.27 Å. A 5-fold site of Zn is empty, 2.82 Å from the O. A 5-fold site of Zn is empty, 1.37 Å from the O. A 4-fold site of O is empty, 1.23 Å from the O.", "relaxation_energy_eV": {"HSE06": 1.59, "DD-r²SCAN": 1.68, "HISS": 1.81, "r²SCAN": 0.97}, "phonon_energy_meV": {"HSE06": 20, "DD-r²SCAN": 21, "HISS": 20, "r²SCAN": 21}, "Huang_Rhys_factor": {"HSE06": 70.0, "DD-r²SCAN": 72.0, "HISS": 80.0, "r²SCAN": 38.0}}, {"charge": -2, "net_spin_μB": 0, "structure_in_HSE06": "One O lies between the sites, with 1 O at 1.46 Å and 1 Ga at 1.92 Å. A 5-fold site of Zn is empty, 2.67 Å from the O. A 5-fold site of Zn is empty, 1.30 Å from the O. A 4-fold site of O is empty, 1.05 Å from the O. Of the host's other atoms, these have drawn apart: O–In from 2.15 to 2.89 Å.", "relaxation_energy_eV": {"HSE06": 1.77, "DD-r²SCAN": 1.85, "HISS": 1.91, "r²SCAN": 1.57}, "phonon_energy_meV": {"HSE06": 25, "DD-r²SCAN": 26, "HISS": 26, "r²SCAN": 25}, "Huang_Rhys_factor": {"HSE06": 63.0, "DD-r²SCAN": 65.0, "HISS": 68.0, "r²SCAN": 56.0}}], "electron_capture": {"reaction": "v_Zn–v_Zn(-1) + e⁻ → v_Zn–v_Zn(-2)", "centre": "repulsive", "energy_released_eV": {"HSE06": 0.61, "DD-r²SCAN": 1.11, "HISS": 1.06, "r²SCAN": 0.48}, "barrier_on_the_curves_eV": {"DD-r²SCAN": 0.08}, "Marcus's_barrier_eV": {"HSE06": 0.17, "DD-r²SCAN": 0.06, "HISS": 0.08, "r²SCAN": 0.12}, "absorbed_light_that_frees_the_carrier_eV": {"HSE06": 2.2, "DD-r²SCAN": 2.79, "HISS": 2.87, "r²SCAN": 1.45}, "doubts_on_the_cross_section": "The coupling along the line is very weak, as it is where symmetry forbids it, so other vibrations, or a band just past the edge, may carry the capture. With the coupling at v_Zn–v_Zn(-1) instead, HSE06 gives 1.9e-22 cm².", "direct_multiphonon_cross_section_at_300_K_cm²": {"HSE06": 2.7e-21, "DD-r²SCAN": 3.6e-19, "HISS": 1.7e-19, "r²SCAN": 2.3e-21}, "its_range_among_the_hybrids_in_decades": 2.1, "in_HSE06": {"coupling_eV_per_u½Å": 0.0028, "coupling_taken_at": "v_Zn–v_Zn(-2)", "Sommerfeld_factor_at_300_K": 0.041, "coefficient_at_300_K_cm³_per_s": 6.4e-14, "cross_section_cm²": {"150 K": 5.1e-24, "450 K": 3.3e-20}, "its_activation_energy_near_300_K_eV": 0.19}}, "hole_capture": {"reaction": "v_Zn–v_Zn(-2) + h⁺ → v_Zn–v_Zn(-1)", "centre": "attractive", "energy_released_eV": {"HSE06": 2.41, "DD-r²SCAN": 2.97, "HISS": 2.98, "r²SCAN": 1.31}, "barrier_rests_on_an_extended_curve_in": "HSE06, DD-r²SCAN, HISS and r²SCAN", "barrier_on_the_curves_eV": {"r²SCAN": 0.09}, "Marcus's_barrier_eV": {"HSE06": 0.08, "DD-r²SCAN": 0.21, "HISS": 0.17, "r²SCAN": 0.0}, "emitted_light_eV": {"HSE06": 0.82, "DD-r²SCAN": 1.29, "HISS": 1.17, "r²SCAN": 0.35}, "its_width_at_0_K_eV": {"HSE06": 0.42, "DD-r²SCAN": 0.45, "HISS": 0.47}, "doubts_on_the_cross_section": "With the coupling at v_Zn–v_Zn(-2) instead, HSE06 gives 3.2e-17 cm². An attractive centre often captures much faster through its hydrogen-like states. A value over 2.1e-14 cm² passes what s-wave scattering allows at 300 K, so it only shows that the capture is very fast.", "direct_multiphonon_cross_section_at_300_K_cm²": {"HSE06": 1.7e-15, "DD-r²SCAN": 2.9e-18, "HISS": 5e-17, "r²SCAN": 7.4e-14}, "its_range_among_the_hybrids_in_decades": 2.8, "in_HSE06": {"coupling_eV_per_u½Å": 0.011, "coupling_taken_at": "v_Zn–v_Zn(-1)", "Sommerfeld_factor_at_300_K": 35.0, "coefficient_at_300_K_cm³_per_s": 1.4e-08, "cross_section_cm²": {"150 K": 9.8e-16, "450 K": 3.2e-15}, "its_activation_energy_near_300_K_eV": 0.04}}, "agreement_between_methods": {"the_level_lies": {"in the gap's upper half": "HSE06, DD-r²SCAN, HISS and r²SCAN"}, "the_lower_barrier_on_the_curves_is": {"neither, within 0.05 eV or both too high": "HSE06", "the electron's": "DD-r²SCAN and HISS", "the hole's": "r²SCAN"}, "the_electron's_capture_is": {"not inverted": "HSE06, DD-r²SCAN, HISS and r²SCAN"}, "the_hole's_capture_is": {"inverted": "HSE06, DD-r²SCAN, HISS and r²SCAN"}, "range_of_λ_among_the_hybrids_as_percent_of_its_mean": 10}, "atoms_in_HSE06": {"orbital_that_takes_the_carrier": "By Löwdin's projections at x = 0.5 and one k-point, which can make like atoms differ, it has 48% on O2 (mostly p) and 39% on O1 (mostly p), and 0% on the half of the atoms that is furthest from the defect.", "bonds_and_near_distances_that_change_most_Å_from_-1_to_-2": ["In3–O1 3.235 → 2.340", "O8–O2 3.282 → 3.705", "O5–O2 3.912 → 4.328", "O1–O9 3.657 → 4.045", "O1–O2 1.292 → 1.462", "In1–O1 2.268 → 2.118", "In3–O12 2.091 → 2.199", "Ga1–O13 2.275 → 2.171", "Zn1–O14 2.274 → 2.369"], "shortest_distances_between_a_vacancy's_neighbours_Å": ["O–O 1.29 → 1.46 (3.07 in the perfect crystal)", "O–O 2.81 → 2.81 (2.72 in the perfect crystal)", "O–O 2.85 → 2.90 (2.72 in the perfect crystal)", "O–O 2.98 → 2.80 (3.30 in the perfect crystal)", "O–O 2.89 → 2.98 (2.72 in the perfect crystal)", "O–O 3.00 → 3.03 (3.07 in the perfect crystal)"], "columns": "atom | place at x = 0, in Å from the defect's middle | move to x = 1, in Å | moments at x = 0 and 1, in μB | Bader charges likewise", "about_those_places": "The cell is periodic, and some of these atoms lie nearer to each other, or to the defect's middle, by their images in the next cell than by these places."}, "curves_in_HSE06": {"columns": "x | Q in u½Å | the cell's energy in eV above its own minimum, of v_Zn–v_Zn(-1) | of v_Zn–v_Zn(-2). Brackets mark a point that the curve leaves out, as one charge's electrons are changing their state there or before it, and a dash one that wasn't obtained.", "points": ["-1.26 | -7.04 | 2.602 | –", "-0.93 | -5.20 | 1.404 | (4.133)", "-0.62 | -3.45 | 0.607 | (3.189)", "-0.31 | -1.71 | 0.147 | (2.336)", "0.00 | 0.00 | 0.000 | 1.508", "0.17 | 0.93 | 0.042 | 1.086", "0.33 | 1.86 | 0.164 | 0.725", "0.50 | 2.80 | 0.362 | 0.430", "0.67 | 3.73 | 0.629 | 0.206", "0.83 | 4.66 | 0.956 | 0.057", "1.00 | 5.59 | 1.330 | 0.000", "1.27 | 7.10 | (1.959) | 0.217", "1.43 | 7.99 | – | 0.668", "1.58 | 8.82 | – | 1.480", "1.70 | 9.53 | – | 2.689"]}, "host_crystal": {"primitive_cell_Å": ["6.6346 0.0248 0.0275", "-1.6479 2.8543 0.0000", "1.6985 0.9806 8.6074"], "supercell_matrix": [[-2, -3, 1], [0, 3, -1], [-1, -3, -1]], "nearest_image_Å": 13.2, "means_over_directions_in_r²SCAN": {"optical_permittivity": 4.05, "static_permittivity": 11.9, "mean_longitudinal_optical_phonon_meV": 70}, "masses_of_one_band_and_valley_in_HSE06": {"electron": {"density_of_states": 0.25, "harmonic_mean": 0.25}, "hole": {"density_of_states": 2.1, "harmonic_mean": 1.7}}}, "notes_on_the_results": {"notes_with_values_in_HSE06_unless_they_name_another_method": ["This v_Zn–v_Zn(-2) lies 0.23 eV above the lowest that was found at that charge, and so is metastable. The level between the two charges' lowest states is at 2.18 eV from the valence band's edge.", "v_Zn–v_Zn(-2) is never the lowest charge (a negative U), by at least 0.14 eV: -1 and -3 are equal at 2.04 eV from the valence band's edge.", "In HSE06, DD-r²SCAN and HISS an atom moves by over 0.6 Å, so one straight vibration describes the change only roughly."]}, "run_times": ["HSE06 relaxation and search for lower electronic states in our DFT code, 4 runs (166 atoms): 27 to 50 s each on one H100.", "HSE06 in our DFT code: both charges' relaxations, the points of both curves, and the searches for lower electronic states (166 atoms): 272 s on one H100.", "HSE06 relaxation of the perfect supercell, and band edges in the primitive cell, in our DFT code (168 atoms): 20 s on one H200.", "HSE06 electron–phonon couplings with the band edges in our DFT code (166 atoms): 163 s on one H100.", "DD-r²SCAN in our DFT code: both charges' relaxations, the points of both curves, and the searches for lower electronic states (166 atoms): 352 s on one H100.", "DD-r²SCAN relaxation of the perfect supercell, and band edges in the primitive cell, in our DFT code (168 atoms): 27 s on one H200.", "HISS in our DFT code: both charges' relaxations, the points of both curves, and the searches for lower electronic states (166 atoms): 324 s on one H100.", "HISS relaxation of the perfect supercell, and band edges in the primitive cell, in our DFT code (168 atoms): 41 s on one H200.", "r²SCAN in our DFT code: both charges' relaxations, the points of both curves, and the searches for lower electronic states (166 atoms): 1,271 s on 32 vCPUs (AMD EPYC 9755).", "r²SCAN relaxation of the perfect supercell, and band edges in the primitive cell, in our DFT code (168 atoms): 18 s on 32 vCPUs (AMD EPYC)."]}